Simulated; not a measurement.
{"title": "Diffusion of C through orthorhombic MoN, as an interstitial", "series": ["C in conducting nitrides, between the sites", "Light impurities in orthorhombic MoN, between the sites"], "method": "Plane-wave PAW DFT in VASP 6.6.1, in a neutral periodic cell of the ideal crystal, of fixed size, with no spin–orbit coupling. The supercells have no spin, though PBEsol tested the guest's main structures for a moment. The learned potentials PET-OMat-S 1.0 and PET-MAD-S 1.6 proposed structures and shaped the optimiser's steps, and give none of the values. r²SCAN relaxed them with quicker settings: a coarse 2×2×2 k-mesh, a smearing of 0.2 eV, a cutoff of 400 eV, and softer PAW datasets, some with fewer semicore shells. Those also gave the guest's force constants, by central differences with the host held still. Its final energies are single points at 500 eV, with the recommended or harder datasets, on a 6×6×5 mesh in the coarse mesh's density (Harris's energy), extrapolated from a smearing of 0.1 eV to none. For those each structure was given any symmetry that it had within 0.1 Å, and stretched to those datasets' lattice, which was relaxed at 800 eV. r²SCAN+rVV10, PBEsol and RPBE gave single points at those structures on the coarse mesh, stretched to each one's own lattice (for r²SCAN+rVV10 only to first order, by the pressure), and take r²SCAN's correction for the mesh and its force constants. Each relaxed its own gases and elements.", "search": "Between them the potentials found 59 forms and tried 345 paths. r²SCAN's runs on those that could matter numbered 84 for single points, 3 for relaxations and 5 for searches for saddles. Each new saddle that converged was followed down to its ends. Twenty random cases were searched again, harder and from another seed but with the same potentials. They gave no path that was over 0.02 eV (1%) lower. The guest may push out a host atom that stays near, but the crystal has no other defect. In a real film, grain boundaries are often much faster than the lattice.", "definitions": "A migration barrier is the highest saddle of the lowest path found on which the guest can travel without end in those directions, over its lowest form. Directions are on the conventional cell's three axes. The diffusivity is a lone interstitial's, from harmonic transition-state theory for each hop found, summed over the crystal's network of them. It counts only the guest's own vibrations, and leaves out the host's, tunnelling, recrossing, expansion, melting and changes of phase. The theory fails where a barrier is under a few kT, and an error of 0.1 eV is 0.75 decades at 400 °C. The activation energy and D₀ are those of the tangent to ln D against 1/kT. The permeability is the interstitials' steady flux times a film's thickness, with 1 bar of each named gas on one side and no guest on the other. It assumes a dilute solution, surfaces in equilibrium with the gases, and that no compound of the guest forms, so under a reactive gas it's only a coefficient, to be scaled down to the guest's real activity. A relaxation volume is the defect's swelling of the crystal at a fixed shape: the rise in the cell's pressure times its volume, over the bulk modulus for an even scaling of the perfect crystal. A free crystal's can differ much where the crystal is anisotropic or its atoms shift under pressure, and a small one even in sign. The strain energy is roughly what the even swelling would release, and hasn't been taken off.", "known_errors": "The main method was set against measurements of B, C, N or O in compounds: 1 of its activation energies was off by 8% (0.17 eV too high). That had too few cases for a verdict. Any other quantity here is unchecked. In tests, a still finer mesh moved barriers by up to 0.04 eV (3%) in eight cases, harder datasets at 600 eV by up to 0.01 eV (1%) in six, and a self-consistent density by as much in five. The fine mesh's own correction can be 0.2 eV (about 10%), so the path that the coarse one chose may not be quite the lowest. The cell's size wasn't tested. Relaxation volumes come from the coarse mesh, and were up to 12% off for five interstitials, and probably about 20% for copper's vacancy, though one doubtful test gave 50%. A hop that seemed to lie well under the highest had only one single point, which can miss its top.", "host": {"name": "orthorhombic MoN", "structure": "MnP type, a distortion of the NiAs stacking, as a model of the hexagonal δ phase, which is unstable at 0 K in r²SCAN", "space_group": "Pnma (62)", "r²SCAN lattice constants, Å": [5.625, 2.857, 5.024], "r²SCAN bulk modulus, under a uniform stretch with no relaxation, GPa": 370, "supercell": "96 sites, about 10 Å or more from their images", "formation energy, eV per atom": {"r²SCAN": -0.5, "r²SCAN+rVV10": -0.58, "PBEsol": -0.61, "RPBE": -0.23}, "r²SCAN mean Bader charges, e": {"Mo": 1.46, "N": -1.46}}, "traps": "In r²SCAN, the Mo vacancy binds this guest by 0.76 eV. That vacancy isn't a plain one: with the guest a host atom leaves its site. In r²SCAN, the N vacancy binds this guest by 4.45 eV. With vacancies in equilibrium, r²SCAN has at most about 10^-17 of the guests as interstitials at 400 °C. So a measured diffusivity would be that much lower, unless the guest moves faster with vacancies, which wasn't calculated. Such traps lower the effective diffusivity, but not the steady permeation by interstitials.", "values": {"migration barrier within the (1 0 0) plane, eV": {"static": {"r²SCAN": 3.23, "r²SCAN+rVV10": 3.23, "PBEsol": 3.39, "RPBE": 3.35}, "with zero-point energies": {"r²SCAN": 3.21, "r²SCAN+rVV10": 3.21, "PBEsol": 3.37, "RPBE": 3.33}}, "migration barrier in all three dimensions, eV": {"static": {"r²SCAN": 3.71, "r²SCAN+rVV10": 3.72, "PBEsol": 4.0, "RPBE": 3.73}, "with zero-point energies": {"r²SCAN": 3.69, "r²SCAN+rVV10": 3.7, "PBEsol": 3.98, "RPBE": 3.71}}, "agreement": "r²SCAN, r²SCAN+rVV10, PBEsol and RPBE put the lowest static barrier from 3.23 to 3.39 eV, a spread of 5% of r²SCAN's value.", "diffusivity in the fastest direction": {"direction, in r²SCAN at 400 °C": "along [0 0 1]", "log₁₀ D, with D in m²/s": {"100 °C": {"r²SCAN": -49.8, "r²SCAN+rVV10": -49.8, "PBEsol": -51.9, "RPBE": -51.5}, "400 °C": {"r²SCAN": -30.4, "r²SCAN+rVV10": -30.4, "PBEsol": -31.5, "RPBE": -31.3}, "800 °C": {"r²SCAN": -21.4, "r²SCAN+rVV10": -21.4, "PBEsol": -22.0, "RPBE": -21.9}}, "activation energy at 400 °C, eV": {"r²SCAN": 3.22, "r²SCAN+rVV10": 3.23, "PBEsol": 3.39, "RPBE": 3.35}, "log₁₀ D₀ at 400 °C, with D₀ in m²/s": {"r²SCAN": -6.3, "r²SCAN+rVV10": -6.3, "PBEsol": -6.1, "RPBE": -6.2}}, "diffusivity in the slowest direction": {"direction, in r²SCAN at 400 °C": "along [1 0 0]", "log₁₀ D, with D in m²/s": {"100 °C": {"r²SCAN": -56.2, "r²SCAN+rVV10": -56.3, "PBEsol": -60.2, "RPBE": -56.5}, "400 °C": {"r²SCAN": -33.9, "r²SCAN+rVV10": -34.0, "PBEsol": -36.1, "RPBE": -34.1}, "800 °C": {"r²SCAN": -23.6, "r²SCAN+rVV10": -23.6, "PBEsol": -25.0, "RPBE": -23.7}}, "activation energy at 400 °C, eV": {"r²SCAN": 3.7, "r²SCAN+rVV10": 3.71, "PBEsol": 4.0, "RPBE": 3.72}, "log₁₀ D₀ at 400 °C, with D₀ in m²/s": {"r²SCAN": -6.2, "r²SCAN+rVV10": -6.2, "PBEsol": -6.2, "RPBE": -6.2}}, "log₁₀ of the permeability in the fastest direction, in atoms m⁻¹ s⁻¹": {"under CH₄ and H₂": {"100 °C": {"r²SCAN": -72.9, "r²SCAN+rVV10": -72.4, "PBEsol": -77.4, "RPBE": -72.9}, "400 °C": {"r²SCAN": -27.9, "r²SCAN+rVV10": -27.6, "PBEsol": -30.3, "RPBE": -27.9}, "800 °C": {"r²SCAN": -6.8, "r²SCAN+rVV10": -6.5, "PBEsol": -8.2, "RPBE": -6.7}}}}, "the lowest form, in r²SCAN": {"form": "The guest is on a site of N, 0.07 Å from its centre. Site with no atom of its own within 0.7 Å: N (2.8 Å from the guest). An atom of N (3.0 Å from the guest) lies off the sites, or shares one. An atom of N (3.0 Å from the guest) lies off the sites, or shares one.", "guest's nearest atoms' distances, Å": {"Mo": [2.13, 2.14, 2.14, 2.15, 2.17, 2.18]}, "guest's Bader charge, e": -1.37, "guest's Bader volume, Å³": 9.2, "quanta of the guest's vibrations, meV": [67, 75, 86], "relaxation volume, Å³": 11.0, "strain energy of the fixed cell, eV": 0.14, "atoms around the guest (x y z from it, Å)": "Mo -1.53 -0.17 1.48; Mo 1.41 -0.22 1.60; Mo -1.46 1.37 -0.76; Mo 1.35 -1.38 -0.96; Mo 1.35 1.36 -1.01; Mo -1.46 -1.41 -0.80; N 0.00 2.85 -0.07; N 0.04 -2.86 -0.08; N -0.14 -1.42 2.51; N -0.12 -1.48 -2.51; N -0.11 1.39 -2.58; N 0.62 1.43 2.51; N -0.73 1.41 2.50; N 2.67 1.40 0.73; N 2.78 -1.50 0.76; N -2.82 -0.05 -1.73; N -2.93 1.40 0.75; N 2.87 -0.02 -1.70; N -3.00 -1.48 0.75; Mo -1.44 -2.82 1.47"}, "the highest saddle for travel within the (1 0 0) plane, in r²SCAN": {"on a hop in which": "the guest moves 1.81 Å", "form": "The guest lies 1.38 Å from the nearest site, which is one of Mo.", "guest's nearest atoms' distances, Å": {"N": [1.43, 1.74]}, "guest's Bader charge, e": -0.15, "guest's Bader volume, Å³": 6.0, "quanta of the guest's vibrations across the path, meV": [78, 105], "relaxation volume, Å³": 10.3, "strain energy of the fixed cell, eV": 0.13, "atoms around the guest (x y z from it, Å)": "N -0.26 0.72 1.21; N -0.67 -0.82 -1.38; Mo 1.34 -1.20 0.65; Mo 0.97 0.54 -1.77; Mo -1.78 -0.98 0.57; N -0.44 2.13 -1.19; Mo 1.11 2.21 0.35; N 2.59 0.55 -0.36; N -0.24 -2.29 1.39; Mo -1.78 2.16 0.61; Mo -1.81 0.72 -2.25; N -3.02 0.62 -0.38; Mo 1.05 -2.23 -1.93; Mo 1.08 0.59 3.12; Mo -1.77 0.56 2.85; N 2.52 -0.78 2.27"}, "the highest saddle for travel in all three dimensions, in r²SCAN": {"on a hop in which": "the guest moves 2.59 Å", "form": "The guest lies 1.31 Å from the nearest site, which is one of Mo.", "guest's nearest atoms' distances, Å": {"N": [1.8, 2.04], "Mo": [1.83, 1.85, 2.11]}, "guest's Bader charge, e": -0.56, "guest's Bader volume, Å³": 7.1, "quanta of the guest's vibrations across the path, meV": [51, 137], "relaxation volume, Å³": 11.8, "strain energy of the fixed cell, eV": 0.17, "atoms around the guest (x y z from it, Å)": "N -1.48 -0.89 -0.53; Mo 0.01 0.69 -1.70; Mo 0.13 -1.22 1.39; N 1.94 0.52 0.38; Mo 0.12 1.86 0.99; N -1.24 0.44 2.10; N -1.47 1.95 -0.56; Mo 0.08 -2.44 -1.20; N 1.38 -0.91 -2.24; N 1.61 -2.38 0.32; Mo -2.71 -0.89 1.30; Mo -2.77 0.56 -1.52; Mo 2.89 0.46 -1.49; N 1.48 1.96 -2.25; Mo 2.95 -1.04 1.32; N 1.48 -0.97 2.93; N -1.30 -2.44 2.05"}, "path": {"about": "These hops can be repeated without end, with any steps between forms that differ by under 0.35 Å, which are taken to have no barrier and aren't listed. Energies here are r²SCAN's with the quicker settings, which can be 0.1 eV or more off, over form A, which is the lowest. A form with no energy wasn't fully relaxed in DFT, and its shape may be a learned potential's. A is in none of these hops, so the barrier includes their forms' height over it, and reaching them from A may cost more.", "forms": {"A": {"energy, eV": 0.0, "form": "The guest is on a site of N, 0.07 Å from its centre. Site with no atom of its own within 0.7 Å: N (2.8 Å from the guest). An atom of N (3.0 Å from the guest) lies off the sites, or shares one. An atom of N (3.0 Å from the guest) lies off the sites, or shares one.", "guest's nearest atoms' distances, Å": {"Mo": [2.13, 2.14, 2.14, 2.15, 2.17, 2.18]}}, "B": {"energy, eV": 0.13, "form": "The guest is on a site of N, 0.52 Å from its centre. Site with no atom of its own within 0.7 Å: N (0.5 Å from the guest). An atom of N (1.3 Å from the guest) lies off the sites, or shares one.", "guest's nearest atoms' distances, Å": {"N": [1.32]}}, "C": {"energy, eV": null, "form": "The guest lies 1.34 Å from the nearest site, which is one of N.", "guest's nearest atoms' distances, Å": {"N": [1.42, 1.45]}}}, "hops": [{"from": "B", "to": "C", "in which": "the guest moves 1.28 Å", "top, eV": 3.03}, {"from": "C", "to": "B", "in which": "the guest moves 1.81 Å", "top, eV": 3.32}]}, "run_times": ["a perfect crystal, relaxed in r²SCAN in VASP, 4 runs (1 to 8 atoms): 68 to 1,858 s each on 32 vCPUs (AMD EPYC).", "a perfect crystal, relaxed in PBEsol in VASP, 3 runs (1 to 8 atoms): 40 to 996 s each on 32 vCPUs (AMD EPYC).", "a perfect crystal, relaxed in RPBE in VASP, 3 runs (1 to 8 atoms): 35 to 1,323 s each on 32 vCPUs (AMD EPYC, Intel Xeon).", "a perfect crystal, relaxed in r²SCAN+rVV10 in VASP, 3 runs (1 to 8 atoms): 50 to 1,572 s each on 32 vCPUs (AMD EPYC).", "a reference gas, relaxed in r²SCAN in VASP, with its vibrations, 3 runs (2 to 5 atoms): 197 to 443 s each on 16 vCPUs (AMD EPYC).", "a reference gas, relaxed in PBEsol in VASP, with its vibrations, 3 runs (2 to 5 atoms): 131 to 223 s each on 16 vCPUs (AMD EPYC).", "a reference gas, relaxed in RPBE in VASP, with its vibrations, 3 runs (2 to 5 atoms): 90 to 269 s each on 16 vCPUs (AMD EPYC, Intel Xeon).", "a reference gas, relaxed in r²SCAN+rVV10 in VASP, with its vibrations, 3 runs (2 to 5 atoms): 550 to 2,214 s each on 16 vCPUs (AMD EPYC).", "single points in r²SCAN and r²SCAN+rVV10 in VASP, with Bader charges by critic2, and r²SCAN's levels on the fine mesh, 7 runs (96 to 97 atoms): 3,830 to 7,560 s each on 32 vCPUs (AMD EPYC, Intel Xeon).", "a PBEsol single point in VASP, on the coarse mesh, 7 runs (96 to 97 atoms): 444 to 599 s each on 16 vCPUs (AMD EPYC, Intel Xeon).", "a RPBE single point in VASP, on the coarse mesh, 7 runs (96 to 97 atoms): 532 to 1,158 s each on 16 vCPUs (AMD EPYC, Intel Xeon).", "a search for forms and paths with the learned potential PET-OMat-S 1.0, which only proposes structures (97 atoms): 3,358 s on 8 vCPUs (AMD EPYC).", "a search for forms and paths with the learned potential PET-MAD-S 1.6, which only proposes structures (97 atoms): 4,157 s on 8 vCPUs (AMD EPYC).", "the choice of the next runs, with any further paths from the learned potential PET-OMat-S 1.0, 12 runs: 2 to 592 s each on 4 vCPUs (AMD EPYC, Intel Xeon).", "a r²SCAN single point in VASP, to screen a proposed structure, 84 runs (97 atoms): 365 to 1,102 s each on 16 vCPUs (AMD EPYC, Intel Xeon).", "a r²SCAN relaxation in VASP, with the guest's force constants, 3 runs (97 atoms): 2,094 to 2,340 s each on 32 vCPUs (AMD EPYC, Intel Xeon).", "a r²SCAN search for a saddle in VASP, with the guest's force constants and a descent to its ends, 5 runs (97 atoms): 3,355 to 12,517 s each on 32 vCPUs (AMD EPYC, Intel Xeon).", "PBEsol single points in VASP, with and without spin, 2 runs (97 atoms): 1,045 to 1,522 s each on 16 vCPUs (AMD EPYC)."]}